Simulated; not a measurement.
{"formula": "TaWSi", "space_group": "Pnma", "property": "plasma frequency and Fermi velocity", "method": {"name": "r²SCAN", "program": "The DFT code and BoltzTraP2 26.3.1", "known_error": "In our tests on 28 metals, its plasma frequencies missed the measured ones by 13% in the median and were mostly too high, most of all in the magnets Fe and FeSn, at 1.7 and 2.6 times the measured."}, "notes": ["BoltzTraP2 interpolated the bands from 3570 irreducible k-points. The sums over the Fermi surface are at 300 K, without spin–orbit coupling. The plasma frequency is Drude's, unscreened. All electrons are taken to have one mean free path λ, which isn't calculated. Correlations that make electrons heavier are left out."], "caution": "The crystal's structure or ground state is in some doubt; see the notes after the results.", "structure": {"cell": {"a": 6.755, "b": 3.398, "c": 8.045}, "sites": [["Ta", "4c", 0.0378, 0.25, 0.162], ["W", "4c", 0.1401, 0.25, 0.5618], ["Si", "4c", 0.2565, 0.25, 0.8572]], "relaxed_in": "r²SCAN", "starting_structure": "a calculated one from the Alexandria database"}, "values": {"plasma_frequency_eV": 4.14, "rms_fermi_velocity_1e5_m_per_s": 4.31, "resistivity_times_mean_free_path_1e-16_ohm_m2": 13.4, "lowest_plasma_frequency_eV": 3.58, "highest_plasma_frequency_eV": 4.95, "resistivity_times_mean_free_path_along_best_axis_1e-16_ohm_m2": 9.96, "resistivity_times_mean_free_path_along_worst_axis_1e-16_ohm_m2": 17.0}, "ground_state": {"method": "r²SCAN", "program": "dft", "energy_above_hull_meV_per_atom": 62, "magnetic_order": "none"}, "notes_on_the_results": {"notes": ["The plasma frequency is 4.95 eV along a, 3.77 along c and 3.58 along b, with a root mean square of 4.14. On their own k-mesh, these sums have 0.54 states per eV and atom at the Fermi level.", "The resistivity times λ is 9.96 × 10⁻¹⁶ Ω m² along a, 15.3 along c and 17.0 along b, with a harmonic mean of 13.4.", "The remaining notes are on the crystal's structure and ground state.", "The crystal lies 62 meV per atom above another structure of this formula, one from our own calculations in space group P-62m."]}, "run_times": {"this_property": ["r²SCAN single point with band energies, 11 runs (12 atoms, 240 k-points): from 8 s (bands at 84 k-points) to 32 s (bands at 1,308 k-points) on 16 vCPUs (AMD EPYC), summing to 3.6 min.", "BoltzTraP2, band interpolation and Boltzmann transport, 4 runs (12 atoms): from 4 s (9 bands, 196 irreducible k-points) to 11 s (9 bands, 1,308 irreducible k-points) on 4 vCPUs (Intel Xeon), summing to 24 s.", "BoltzTraP2, band interpolation and Boltzmann transport (12 atoms, 9 bands, 3,570 irreducible k-points): 62 s on 32 vCPUs (AMD EPYC).", "Together these used 92 vCPU-minutes."]}}